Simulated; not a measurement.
{"formula": "MgTe2", "space_group": "Pa-3", "property": "point defect", "of": {"defect": "Sb on Te's site"}, "method": {"name": "DD-RSH-CAM supercell at one k-point, with the atoms held where r²SCAN+rVV10 left them after a search in PBEsol, and corrected for its size", "program": "VASP 6.6.1, with our DFT code for the band gap and the permittivities, and pydefect 0.10.1 for the correction", "known_error": "Four deep acceptors' levels were 0.4 to 1.2 eV deeper than measured."}, "notes": ["Charges from +1 to −1 were calculated, in a supercell of 48 atoms whose images lie 12.2 Å apart. There, at one mean-value k-point, away from Γ, VASP relaxed seven defect structures with PBEsol, and then, with r²SCAN+rVV10, the best at each charge that the defect held. A relaxation stops, often at its first step in the second functional, once it is predicted to gain under 4 meV more in the first or 8 meV in the second, and that gain is counted. One that runs out of steps may have up to 50 meV left. The size correction (after Kumagai and Oba) uses a static permittivity of 12.5.", "Only the nearest neighbours are listed, so longer bonds may be left out.", "The remaining notes are on the crystal's structure and ground state.", "The gap in r²SCAN+rVV10 is typically 20 to 30% too narrow, by our tests."], "caution": "Some of these results are doubtful; see the notes after them.", "values": {"host_band_gap_eV": 1.92, "stable_charges": [0, -1], "transition_levels": [{"charges": "0/-1", "above_valence_band_eV": null, "below_conduction_band_eV": null}]}, "structure": {"cell": {"a": 7.044}, "sites": [["Mg", "4a", 0, 0, 0], ["Te", "8c", 0.3868, 0.3868, 0.3868]], "relaxed_in": "r²SCAN+rVV10", "starting_structure": "a measured one from the Crystallography Open Database"}, "ground_state": {"method": "r²SCAN+rVV10", "program": "our DFT code", "energy_above_hull_meV_per_atom": 0, "magnetic_order": "none"}, "notes_on_the_results": {"notes": ["VASP then ran DD-RSH-CAM on two of the defect's structures and on the perfect cell, with the atoms held. Those are the states that were stable in r²SCAN or might become so, and the hybrid hasn't tested any other charge. The valence-band top is the perfect cell's highest level, moved by r²SCAN's step from its k-point to the true top, and the gap of 1.9 eV is DD-RSH-CAM's by our DFT code. These values leave out spin–orbit coupling, which narrows the ground state's gap by 0.07 eV. DD-RSH-CAM's share of exact exchange falls from 100% at short range to 11% at long range, which is the inverse of the crystal's electronic permittivity, and is half way between at 0.4 Å.", "A carrier is widely spread in the hybrid. In so small a cell its exchange with itself and the size correction then make its level too deep, so that isn't settled. In our tests such acceptors came out 0.15 to 0.35 eV deeper than measured.", "As the Fermi level rises through the gap, the defect's charge goes from 0 to −1. (0/−1) isn't settled, and came out 0.64 eV above the valence-band top and 1.28 eV below the conduction-band bottom. No positive state was found to be stable in the gap.", "Counting from the valence-band top, the study from r²SCAN+rVV10's energies, in HSE06's gap of 1.8 eV, has (0/−1) at 0.42 eV. That puts (0/−1) 1.40 eV below HSE06's conduction-band bottom.", "At a charge of −1, it has 1 Te at 2.79 Å and 3 Mg at 2.87 Å, where Te had 1 Te at 2.76 Å and 3 Mg at 2.95 Å. At a charge of 0, with one unpaired electron and 38% of the atoms' spin on one Sb, it has 1 Te at 2.77 Å and 3 Mg at 2.89 to 3.00 Å, where Te had 1 Te at 2.76 Å and 3 Mg at 2.95 Å.", "At a charge of 0 a carrier has a wide orbital, which in so small a cell gains up to 0.19 eV too much by exchange with itself, so it may be bound that much less."]}, "run_times": {"this_property": ["Our DFT code, r²SCAN DFPT permittivity and Born charges with their ground state (12 atoms, 5×5×5 k-mesh, further k-points of its own for the field's response): 15 s on 16 vCPUs (AMD EPYC).", "Our DFT code, RPA@r²SCAN dielectric matrix at one q-point with its ground state (12 atoms, 4 k-points, 1,458 empty bands, 150 eV screening cutoff): 32 s on 16 vCPUs (AMD EPYC).", "Our DFT code, DD-RSH-CAM single point (12 atoms, 54 k-points): 49 s on 16 vCPUs (AMD EPYC).", "Our DFT code, DD-RSH-CAM's screened stand-in single point with band energies (12 atoms, 54 k-points, bands at 1 k-point): 75 s on 16 vCPUs (AMD EPYC).", "Our DFT code, r²SCAN single point, 2 runs (12 atoms): 5 s (32 k-points) and 13 s (108 k-points) on 4 vCPUs.", "Our DFT code, r²SCAN single point with band energies, 3 runs (12 atoms): from 7 s (32 k-points, bands at 9 k-points) to 11 s (32 k-points, bands at 33 k-points) on 4 vCPUs, summing to 26 s.", "Our DFT code, HSE06 single point with band energies (12 atoms, 54 k-points, bands at 1 k-point): 61 s on 16 vCPUs (AMD EPYC).", "Our DFT code, r²SCAN DFPT Γ-point phonons, permittivity and Born charges with their ground state (12 atoms, 5×5×5 k-mesh, further k-points of its own for the field's response): 54 s on 16 vCPUs (AMD EPYC).", "pydefect, finite-size charge corrections, 8 runs: 2 to 3 s each on 4 vCPUs, summing to 22 s.", "Its runs, timed or not, include those on the perfect crystal, and the semilocal search for the defect's structures."]}}